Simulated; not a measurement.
{"formula": "CuFeCm2O6", "space_group": "P2_1/c", "property": "magnetic ground state among collinear orders", "method": {"name": "r²SCAN+U (U = 3 eV on Cu and 2.5 eV on Fe)", "program": "dft", "known_error": "On oxides and halides with a U in our tests, it told rightly whether a magnet has a net moment or is an antiferromagnet in 158 of 184, missed measured ordered moments by 0.3 μB on average, and gave an order to 10 of 11 that really have none."}, "notes": ["The moments are spins alone, and a site's is that within a sphere whose radius is about 0.4 of its atom's shortest bond.", "A label such as O1 counts that element's sites, in the structure's order.", "The values with spin–orbit coupling rest on a further run, with no atom moved and the spins started along c. All the others leave it out.", "Nearly all the compounds of Cm from which the hull is built are copies of like elements' compounds, so a missing competing phase is likelier than usual.", "The ground state's two gaps alone don't show whether spin–orbit coupling has inverted the bands.", "In our tests on ten oxides and oxychlorides of divalent Cu, the gap in r²SCAN with a U missed measured ones by 0.4 eV on average, and was from 1.0 too narrow to 0.4 too wide.", "With spin–orbit coupling a gap in r²SCAN+U is usually too narrow, unless the bands are inverted, so it needn't be nearer the real one than the gap without.", "Where Cu is beyond divalent, the gap and the moments can be false: r²SCAN with a U gave both to LaCuO₃, whose films are paramagnetic metals (Wang et al., arXiv:2504.07369, 2025)."], "caution": "Some of these results are doubtful; see the notes after them.", "structure": {"cell": {"a": 5.386, "b": 5.576, "c": 9.407, "beta": 125.1}, "sites": [["Cu", "2a", 0, 0, 0], ["Fe", "2d", 0.5, 0, 0.5], ["Cm", "4e", 0.2638, 0.0571, 0.7497], ["O", "4e", 0.1623, 0.0231, 0.2512], ["O", "4e", 0.253, 0.7037, 0.0465], ["O", "4e", 0.3443, 0.2074, 0.0475]], "relaxed_in": "r²SCAN+U (U = 3 eV on Cu and 2.5 eV on Fe)", "starting_structure": "a guess, made by putting other elements into another crystal's structure, with its cell estimated from like compounds, by learned potentials and a fit to DFT's volumes"}, "values": {"magnetic_order": "ferrimagnetic", "kind_of_order_is_decided_in_this_method": true, "net_moment_μB_per_formula_unit": 3.0, "magnetisation_T": 0.3, "site_moments_μB": {"Cu": -0.87, "Fe": 3.79, "Cm": [6.37, -6.37], "O1": -0.04, "O2": -0.04, "O3": -0.05}, "with_spin_orbit": {"sizes_of_spin_moments_μB": {"Cu": 0.86, "Fe": 3.78, "Cm": 6.19}, "net_spin_moment_μB_per_formula_unit": 3.0}, "without_it_on_the_same_k_points": {"sizes_of_spin_moments_μB": {"Cu": 0.87, "Fe": 3.79, "Cm": 6.38}, "net_spin_moment_μB_per_formula_unit": 3.0}, "list_of_orders": [{"order": "the ground state's order (spins opposed in half of the Cm–Fe pairs at 3.14 Å, half at 3.27 Å and all of the Cm–Cm pairs at 5.17 Å)", "energy_meV_per_magnetic_atom": -2.2}, {"order": "parallel spins on Fe and Cm with Cu opposed", "energy_meV_per_magnetic_atom": 0}, {"order": "Cm opposed to Fe (spins opposed in all of the Cm–Fe pairs at 3.14 Å, all at 3.27 Å and none of the Cm–Cm pairs at 5.17 Å)", "energy_meV_per_magnetic_atom": 4.3}]}, "ground_state": {"method": "r²SCAN+U", "program": "dft", "energy_above_hull_meV_per_atom": 26}, "notes_on_the_results": {"notes": ["By their coarse meshes of k-points, the list's energies can be several meV off.", "Spins are opposed in half of the Cm–Cu pairs at 3.13 Å and in half of the Cm–Fe pairs at 3.13 Å. The pairs that O bridges at over 140° are Cu–O–Fe at 3.85 Å (151°) and 3.88 Å (151°), all opposed; and Cm–O–Cm at 5.17 Å (160°), all opposed.", "This is the lowest state found from 34 collinear starts. The list's distances and energies, per Cu or Fe or Cm atom, are from rougher runs with fewer k-points, on the structure relaxed from parallel spins. With the two compared states relaxed and with the full k-points, this state lies 2.7 meV per Cu or Fe or Cm atom below the state whose large Fe and Cm spins are parallel. The list leaves out further states, from +43 up."]}}